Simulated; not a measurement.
{"formula": "UBiSb", "space_group": "P4/nmm", "property": "Bader charges", "method": {"name": "r²SCAN+rVV10, with Bader's analysis of the density", "program": "our DFT code", "known_error": "In our tests on over 100 crystals, our DFT code's and VASP's mean charges of an element differed by 0.01 e in the median, and by about 0.3 e at most, in perchlorates, where our DFT code's match a calculation with all the electrons."}, "notes": ["A Bader charge is not an oxidation state: in a salt it's usually smaller, and in an alloy it also counts how the atoms share the space.", "Our own script averages the atoms' charges, and gives any maximum of the density on a bond between two like atoms of a non-metal or metalloid to those atoms.", "Electrons between the atoms, as in an electride, count as an atom's unless the density has a maximum there.", "The values leave out spin–orbit coupling.", "The remaining notes are on the crystal's structure and ground state.", "A partly filled 5f shell has several states in r²SCAN, and a calculation can end in one that is up to 0.1 eV per atom above the lowest, with another gap and another ranking of the magnetic orders. In our tests, r²SCAN's volumes for metals with moments on uranium ran from 4% too small to 7% too large.", "DFT can miss strong correlation in the 5f bands of uranium, so the real states at the Fermi level may be quite different.", "r²SCAN+rVV10 can give a metal moments that are too large, or that the real one lacks, and can choose the wrong order."], "caution": "The crystal's structure or ground state is in some doubt; see the notes after the results.", "values": {"mean_charges_e": {"U": 1.47, "Bi": -0.37, "Sb": -1.1}, "mean_basin_volumes_Å3": {"U": 23.5, "Bi": 29.4, "Sb": 34.6}}, "structure": {"origin_choice": 2, "cell": {"a": 4.417, "c": 8.979}, "sites": [["U", "2c", 0.25, 0.25, 0.2932], ["Bi", "2a", 0.75, 0.25, 0], ["Sb", "2c", 0.25, 0.25, 0.6439]], "relaxed_in": "r²SCAN+rVV10", "starting_structure": "a calculated one from the Materials Project"}, "ground_state": {"method": "r²SCAN+rVV10", "program": "our DFT code", "energy_above_hull_meV_per_atom": 22, "magnetic_order": "antiferromagnetic"}, "notes_on_the_results": {"notes": ["The remaining notes are on the crystal's structure and ground state.", "The ground state's moments on uranium are the spins alone, without the orbital moments that spin–orbit coupling brings. The real moments on uranium, and their order, may be quite different, and in many such metals they vanish.", "In its magnetic order, a distortion strains the crystal by up to 1.5% and shifts atoms by up to 0.03 Å, which is averaged out in the structure that is given."]}, "run_times": {"this_property": ["Our DFT code, r²SCAN+rVV10 single point with Bader charges (12 atoms, 252 k-points, spin-polarised): 3.7 min on 16 vCPUs (AMD EPYC)."]}}